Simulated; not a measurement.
{"formula": "Ba3ZnON2", "space_group": "P4/mmm", "property": "Seebeck coefficient against doping and temperature", "of": {"carriers": "holes"}, "method": {"name": "Boltzmann equation at a constant relaxation time, on HSE06's bands with spin–orbit coupling, as our own script fitted them to its levels and r²SCAN's", "program": "The DFT code and BoltzTraP2 26.3.1", "known_error": "In our tests on 16 doped crystals with gaps under 1 eV in r²SCAN, it missed 66 measured coefficients by 20 μV/K in the median, and nine in ten by under 70. Our checks add no k-points between the lines that a note describes, so a value can occasionally be off by several times what they show, above all where many bands cross near an edge, as in a supercell."}, "notes": ["Each mass is that of one parabolic band with as many holes and the same conductivity or Seebeck coefficient.", "The values without an axis are for grains of all orientations side by side.", "While one sign of carrier conducts, the coefficient depends on how the relaxation time changes with energy, and not on its length. The second set of values has scattering in proportion to the density of states, which in doped crystals missed measurements by more, nearly always falling short, and sometimes had the wrong sign.", "Doping only moves the Fermi level in the static crystal's bands, which is crude at 10²¹ per cm³. Phonon drag and polarons are left out, and whether the crystal can be so doped or so heated isn't calculated."], "caution": "Some of these results are doubtful; see the notes after them.", "values": {"net_doping_per_cm3": [1e+18, 1e+19, 1e+20, 1e+21], "seebeck_coefficient_microvolt_per_K": {"300 K": [548, 353, 183, 91], "600 K": [695, 498, 308, 154], "900 K": [739, 568, 373, 192]}, "seebeck_coefficient_with_scattering_by_density_of_states_microvolt_per_K": {"300 K": [452, 259, 96, 32], "600 K": [579, 382, 197, 85], "900 K": [585, 469, 279, 138]}, "seebeck_coefficient_by_axis_microvolt_per_K": {"a": {"300 K": [552, 357, 187, 94], "600 K": [702, 504, 315, 159], "900 K": [759, 574, 379, 196]}, "c": {"300 K": [527, 332, 160, 66], "600 K": [650, 452, 262, 109], "900 K": [572, 511, 317, 136]}}, "conductivity_over_relaxation_time_1e18_per_ohm_m_s": {"300 K": [0.031, 0.31, 2.9, 25], "600 K": [0.027, 0.27, 2.6, 24], "900 K": [0.025, 0.25, 2.5, 23]}, "conductivity_over_relaxation_time_by_axis_1e18_per_ohm_m_s": {"a": {"300 K": [0.039, 0.39, 3.7, 33], "600 K": [0.035, 0.35, 3.5, 33], "900 K": [0.034, 0.33, 3.3, 32]}, "c": {"300 K": [0.016, 0.15, 1.3, 7.8], "600 K": [0.01, 0.1, 0.96, 6.8], "900 K": [0.0081, 0.074, 0.72, 5.6]}}, "undoped_seebeck_coefficient_microvolt_per_K": {"600 K": -299, "900 K": -226}, "undoped_seebeck_coefficient_with_scattering_by_density_of_states_microvolt_per_K": {"600 K": -731, "900 K": -575}, "undoped_seebeck_coefficient_by_axis_microvolt_per_K": {"a": {"600 K": 147, "900 K": 93}, "c": {"600 K": -924, "900 K": -693}}, "undoped_conductivity_over_relaxation_time_1e18_per_ohm_m_s": {"600 K": 6.2e-05, "900 K": 0.0065}, "undoped_conductivity_over_relaxation_time_by_axis_1e18_per_ohm_m_s": {"a": {"600 K": 5.4e-05, "900 K": 0.0058}, "c": {"600 K": 7.7e-05, "900 K": 0.0078}}, "undoped_carriers_of_each_sign_per_cm3": {"600 K": 830000000000000.0, "900 K": 8.9e+16}, "fermi_level_below_the_valence_band_top_eV": {"300 K": [-0.09, -0.03, 0.05, 0.17], "600 K": [-0.26, -0.14, -0.01, 0.15], "900 K": [-0.46, -0.28, -0.1, 0.11]}, "conductivity_mass_in_electron_masses": {"300 K": [0.9, 0.91, 0.96, 1.1], "600 K": [1.0, 1.1, 1.1, 1.2], "900 K": [1.1, 1.1, 1.1, 1.2]}, "seebeck_mass_in_electron_masses": {"300 K": [1.5, 1.5, 1.8, 3.2], "600 K": [2.4, 2.4, 2.5, 3.2], "900 K": [2.8, 2.8, 2.8, 3.0]}, "highest_power_factor_over_relaxation_time_1e10_W_per_m_K2_s": {"300 K": 20, "600 K": 58, "900 K": 86}, "doping_at_that_power_factor_per_cm3": {"300 K": 1e+21, "600 K": 1e+21, "900 K": 1e+21}, "seebeck_coefficient_at_that_power_factor_microvolt_per_K": {"300 K": 91, "600 K": 154, "900 K": 192}, "with_a_coefficient_of_at_least_100_microvolt_per_K": {"highest_power_factor_over_relaxation_time_1e10_W_per_m_K2_s": {"300 K": 18}, "doping_at_that_power_factor_per_cm3": {"300 K": 7e+20}, "seebeck_coefficient_at_that_power_factor_microvolt_per_K": {"300 K": 101}}, "gap_of_these_bands_eV": 1.21}, "structure": {"cell": {"a": 4.107, "c": 9.167}, "sites": [["Ba", "1a", 0, 0, 0], ["Ba", "2h", 0.5, 0.5, 0.2818], ["Zn", "1b", 0, 0, 0.5], ["O", "1c", 0.5, 0.5, 0], ["N", "2g", 0, 0, 0.3011]], "relaxed_in": "r²SCAN", "starting_structure": "a calculated one from the Materials Project"}, "ground_state": {"method": "r²SCAN", "program": "dft", "energy_above_hull_meV_per_atom": 9, "magnetic_order": "none"}, "notes_on_the_results": {"notes": ["The bands are r²SCAN's, corrected by a fit to HSE06's own levels at 42 k-points. Near the edges the fit misses a point that is left out of it by about 2 meV, on average.", "The bands have a gap of 1.21 eV, against a gap of 0.59 eV in r²SCAN with spin–orbit coupling.", "Within 0.3 eV of their top, the valence bands have maxima at A (one valley), at Z (one valley, 0.02 eV lower), at Z (one valley, 0.13 eV lower) and at A (one valley, 0.17 eV lower). Valleys with a barrier of under 15 meV between them count as one. Where two bands cross, the interpolation can make the crossing look like a valley.", "The sums count the calculated bands' states within 1.2 eV of the band edges, with BoltzTraP2's limit on the Fermi function's argument (fd._FD_XMAX) set to 60. For the second set, our script finds the mean squared velocity at each energy in bins of 0.005 meV, on up to eight randomly shifted k-meshes.", "BoltzTraP2 interpolated the bands from 677 k-points that symmetry leaves distinct, and misses further points near the edges by about 1 meV. The crystal's lattice planes lie up to 9.2 Å apart, so each k-point near a band edge was put on a line of 16 across the zone, at right angles to those planes. As a check, the sums were repeated with lines of half as many, and with a Fourier series that is smoother from one line to the next, each time with other random shifts. That changes the given tables of Seebeck coefficients and conductivities by 1% or less, with a coefficient's size taken as at least 86 μV/K and at most 500.", "The undoped crystal's own electrons and holes change the coefficient by 10 μV/K or more up to 10¹⁸ per cm³ at 900 K, and the second set's often at heavier doping and lower temperature too. Those values hang on the gap, and on giving electrons and holes the same relaxation time.", "The undoped values hang on the gap, and the coefficient above all on the assumption that electrons and holes have the same relaxation time. At 600 and 900 K they hold only for a perfect crystal, since a real one's defects can outnumber so few carriers. At 300 K so few carriers cross the gap that they aren't given.", "The highest power factor is sought among the dopings of 10¹⁷ to 10²¹ per cm³ that give the coefficient the carriers' own sign, and leave the Fermi level within 0.5 eV of the gap. At 300, 600 and 900 K it is still rising at one of those limits. At 300 K its coefficient is under 100 μV/K in size, so the carriers' own conduction of heat would leave a poor thermoelectric.", "The remaining notes are on the crystal's structure and ground state.", "At its size, the gap in r²SCAN is typically 20 to 40% too narrow, by our tests, and can be under half the real one."]}, "run_times": {"this_property": ["r²SCAN+SOC single point with band energies, 7 runs (7 atoms, 128 k-points): from 9 s (bands at 40 k-points) to 23 s (bands at 113 k-points) on 16 vCPUs, summing to 1.9 min.", "r²SCAN+SOC single point with band energies (7 atoms, 128 k-points, bands at 12 k-points): 24 s on 4 vCPUs (AMD EPYC).", "Gaussian-process model of a hybrid's correction to the bands, 3 runs: 1 s each on 4 vCPUs (Intel Xeon), summing to 3 s.", "HSE06+SOC single point with band energies, 2 runs (7 atoms, 75 k-points, light settings): 81 s (bands at 12 k-points) and 87 s (bands at 18 k-points) on 16 vCPUs (AMD EPYC).", "BoltzTraP2, band interpolation and Boltzmann transport, 3 runs (7 atoms, 6 bands): from 11 s (363 irreducible k-points) to 16 s (677 irreducible k-points) on 4 vCPUs (AMD EPYC), summing to 41 s.", "BoltzTraP2, band interpolation and search for valleys (7 atoms, 6 bands, 188 irreducible k-points): 4 s on 4 vCPUs (AMD EPYC).", "Together these used 79 vCPU-minutes."]}}